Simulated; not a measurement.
{"formula": "C10H15ClN4O4", "space_group": "P2_1", "property": "Bader charges", "method": {"name": "r²SCAN+rVV10, with Bader's analysis of the density", "program": "our DFT code", "known_error": "In our tests on over 100 crystals, our DFT code's and VASP's mean charges of an element differed by 0.01 e in the median, and by about 0.3 e at most, in perchlorates, where our DFT code's match a calculation with all the electrons."}, "notes": ["Sites are numbered by element in the order of the structure's list, and are given only where an element's atoms differ by 0.05 e or more.", "A Bader charge is not an oxidation state: in a salt it's usually smaller, and in an alloy it also counts how the atoms share the space.", "Our own script averages the atoms' charges, and gives any maximum of the density on a bond between two like atoms of a non-metal or metalloid to those atoms.", "The remaining notes are on the crystal's structure and ground state.", "In a crystal of molecules, the gap in r²SCAN+rVV10 was typically 35 to 45% narrower than by G₀W₀ in our tests."], "structure": {"cell": {"a": 9.439, "b": 5.138, "c": 12.678, "beta": 106.21}, "sites": [["C", "2a", 0.0275, 0, 0.09], ["C", "2a", 0.0464, 0.8037, 0.1822], ["C", "2a", 0.1406, 0.5919, 0.5067], ["C", "2a", 0.1888, 0.8006, 0.3734], ["C", "2a", 0.2351, 0.8816, 0.7396], ["C", "2a", 0.2805, 0.0872, 0.1368], ["C", "2a", 0.2837, 0.8951, 0.4729], ["C", "2a", 0.3099, 0.894, 0.2303], ["C", "2a", 0.3142, 0.8841, 0.8613], ["C", "2a", 0.3252, 0.7423, 0.6737], ["H", "2a", 0.0048, 0.1913, 0.1199], ["H", "2a", 0.049, 0.3145, 0.7858], ["H", "2a", 0.0202, 0.8898, 0.6806], ["H", "2a", 0.065, 0.4441, 0.979], ["H", "2a", 0.0555, 0.6059, 0.1519], ["H", "2a", 0.0959, 0.4521, 0.5525], ["H", "2a", 0.2238, 0.0875, 0.7144], ["H", "2a", 0.2468, 0.9784, 0.9072], ["H", "2a", 0.2629, 0.2817, 0.1675], ["H", "2a", 0.3333, 0.7023, 0.2002], ["H", "2a", 0.3357, 0.5374, 0.6967], ["H", "2a", 0.3737, 0.0937, 0.1018], ["H", "2a", 0.4034, 0.9515, 0.2976], ["H", "2a", 0.4221, 0.9767, 0.8785], ["H", "2a", 0.4342, 0.8268, 0.6871], ["O", "2a", 0.0959, 0.7629, 0.7196], ["O", "2a", 0.1549, 0.0129, 0.0507], ["O", "2a", 0.3796, 0.2511, 0.4136], ["O", "2a", 0.4015, 0.2104, 0.5888], ["N", "2a", 0.098, 0.6179, 0.3981], ["N", "2a", 0.1786, 0.8711, 0.2692], ["N", "2a", 0.2504, 0.7518, 0.5564], ["N", "2a", 0.3599, 0.1274, 0.4925], ["Cl", "2a", 0.346, 0.5581, 0.9177]], "relaxed_in": "r²SCAN+rVV10", "starting_structure": "a measured one from the Crystallography Open Database"}, "values": {"mean_charges_e": {"C": 0.58, "H": 0.1, "O": -0.85, "N": -0.91, "Cl": -0.32}, "charges_of_unlike_sites_e": {"C1": 0.5, "C2": 0.35, "C3": 1.12, "C4": 1.11, "C5": 0.6, "C6": 0.5, "C7": 0.86, "C8": 0.35, "C9": 0.07, "C10": 0.34, "H1": 0.04, "H2": 0.07, "H3": 0.63, "H4": 0.06, "H5": 0.02, "H6": 0.14, "H7": 0.04, "H8": 0.12, "H9": 0.01, "H10": 0.02, "H11": 0.07, "H12": 0.05, "H13": 0.11, "H14": 0.07, "H15": 0.1, "O1": -1.2, "O2": -1.12, "O3": -0.53, "O4": -0.56, "N1": -1.27, "N2": -1.25, "N3": -1.31, "N4": 0.21}, "mean_basin_volumes_Å3": {"C": 7.4, "H": 5.8, "O": 14.8, "N": 11.0, "Cl": 30.3}}, "ground_state": {"method": "r²SCAN+rVV10", "program": "our DFT code", "energy_above_hull_meV_per_atom": 354, "magnetic_order": "none"}, "notes_on_the_results": {"notes": ["The remaining notes are on the crystal's structure and ground state.", "Its volume ends 6% smaller than in the measured structure from which it began. The calculation leaves out thermal and zero-point expansion."]}, "run_times": {"this_property": ["Our DFT code, r²SCAN+rVV10 single point with Bader charges (68 atoms, 60 k-points): 56 s on 16 vCPUs (Intel Xeon)."]}}